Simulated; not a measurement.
{"series": "A molecule breaks one of a surface atom's bonds (the etchant: HX; the proton's relay: none; the surface: Si(100)-(2×1), with one X on each dimer atom; the site: 1; the bond: to *SiX (a dimer bond); the atom's end groups: X; the atom's bonds to the solid: 3; the reacting element: Sn)", "what_changes": "the halogen X", "about": "These values are gathered from the members' own records, and the series may have further members that aren't given here. A pair of members is compared in the methods that have both. The methods disagree on it if two put it in opposite orders, each by more than any stated margin, and it's otherwise too close to tell if one is within that margin. Signs are counted likewise. A percentage is null where the mean size is within the margin. Agreement between methods doesn't show that they're right.", "quantities": [{"quantity": "the barrier from the lowest earlier minimum on the surface to the saddle, in eV", "methods_and_checks": ["Plane-wave PAW DFT on slabs in VASP 6.6.1, with no zero-point terms. A learned potential proposed the structures, r²SCAN+rVV10 converged them, and any other method is a single point on those. Where 17 saddles from the same search were set against experiments, mostly for small molecules on silicon and metals, r²SCAN+rVV10's energy from the gas was off by 0.38 eV on average (70% of their mean size), and too low in 16. Against seven measured activation energies of eliminations from silanes, halodisilanes and germanes in the gas, r²SCAN+rVV10 with zero-point terms was off by 0.18 eV on average (8%), and missed our mark on the changes between like reactions (0.28 eV off, or about 100% of their mean size). On those molecules ωB97M-V (7%) and CCSD(T) (5%) met our marks. The highest step of one atom's removal didn't predict the measured activation energies of eight whole etches of Si and SiO₂, and missed our mark. Three of those, all by halogens or their atoms, had a stage for which no path to a stable product was found, and the other five were off by 0.8 eV on average (about 80%). These checks, and any counts of repeated searches, are from calculations in our DFT code, another code. The quickest 26 of 28 steps that were searched afresh in both codes had the same sort of outcome, though in one a search found only a part of the path. Their r²SCAN+rVV10 barriers and other energies differed by a mean 0.018 eV (under 2%), and by at most 0.05 eV but for two reaction energies (0.13 and 0.28 eV), whose searches probably found different products. The other 2 weren't compared. RPBE has no dispersion term, so can put a state that dispersion binds, as it does a large adsorbed molecule, far too high. The methods' agreement is therefore also counted without it. A value “on a cluster” is a hybrid's on the slab, corrected to the named method on a cluster that is cut from it, and so isn't independent of that hybrid's."], "members": [{"member": "F", "r²SCAN+rVV10": 1.45, "HSE06-D3(BJ)": 1.53, "rev-vdW-DF2": 1.36, "RPBE": 1.37, "ωB97M-V on a cluster": 1.59}, {"member": "Cl", "r²SCAN+rVV10": 1.58, "HSE06-D3(BJ)": 1.77, "rev-vdW-DF2": 1.5, "RPBE": 2.16, "ωB97M-V on a cluster": 1.93}], "agreement": {"margin": 0.03, "all methods but RPBE and ωB97M-V on a cluster": {"on_each_member's_sign": {"agree": 2, "disagree": 0}, "on_each_pair's_order": {"agree": 1, "disagree": 0}}, "all methods": {"on_each_member's_sign": {"agree": 2, "disagree": 0}, "on_each_pair's_order": {"agree": 1, "disagree": 0}}, "HSE06-D3(BJ) against r²SCAN+rVV10": {"on_each_member's_sign": {"agree": 2, "disagree": 0}, "on_each_pair's_order": {"agree": 1, "disagree": 0}, "mean_difference": 0.135, "mean_absolute_difference_as_percent_of_the_mean_size": 8.9, "mean_absolute_difference_in_changes_between_members_as_percent_of_their_mean_size": 84.6}, "rev-vdW-DF2 against r²SCAN+rVV10": {"on_each_member's_sign": {"agree": 2, "disagree": 0}, "on_each_pair's_order": {"agree": 1, "disagree": 0}, "mean_difference": -0.085, "mean_absolute_difference_as_percent_of_the_mean_size": 5.6, "mean_absolute_difference_in_changes_between_members_as_percent_of_their_mean_size": 7.7}, "RPBE against r²SCAN+rVV10": {"on_each_member's_sign": {"agree": 2, "disagree": 0}, "on_each_pair's_order": {"agree": 1, "disagree": 0}, "mean_difference": 0.25, "mean_absolute_difference_as_percent_of_the_mean_size": 21.8, "mean_absolute_difference_in_changes_between_members_as_percent_of_their_mean_size": 507.7}, "ωB97M-V on a cluster against r²SCAN+rVV10": {"on_each_member's_sign": {"agree": 2, "disagree": 0}, "on_each_pair's_order": {"agree": 1, "disagree": 0}, "mean_difference": 0.245, "mean_absolute_difference_as_percent_of_the_mean_size": 16.2, "mean_absolute_difference_in_changes_between_members_as_percent_of_their_mean_size": 161.5}}}, {"quantity": "the largest rise on the whole way from the reactants to the products, any desorption included, in eV", "methods_and_checks": ["Plane-wave PAW DFT on slabs in VASP 6.6.1, with no zero-point terms. A learned potential proposed the structures, r²SCAN+rVV10 converged them, and any other method is a single point on those. Where 17 saddles from the same search were set against experiments, mostly for small molecules on silicon and metals, r²SCAN+rVV10's energy from the gas was off by 0.38 eV on average (70% of their mean size), and too low in 16. Against seven measured activation energies of eliminations from silanes, halodisilanes and germanes in the gas, r²SCAN+rVV10 with zero-point terms was off by 0.18 eV on average (8%), and missed our mark on the changes between like reactions (0.28 eV off, or about 100% of their mean size). On those molecules ωB97M-V (7%) and CCSD(T) (5%) met our marks. The highest step of one atom's removal didn't predict the measured activation energies of eight whole etches of Si and SiO₂, and missed our mark. Three of those, all by halogens or their atoms, had a stage for which no path to a stable product was found, and the other five were off by 0.8 eV on average (about 80%). These checks, and any counts of repeated searches, are from calculations in our DFT code, another code. The quickest 26 of 28 steps that were searched afresh in both codes had the same sort of outcome, though in one a search found only a part of the path. Their r²SCAN+rVV10 barriers and other energies differed by a mean 0.018 eV (under 2%), and by at most 0.05 eV but for two reaction energies (0.13 and 0.28 eV), whose searches probably found different products. The other 2 weren't compared. RPBE has no dispersion term, so can put a state that dispersion binds, as it does a large adsorbed molecule, far too high. The methods' agreement is therefore also counted without it. A value “on a cluster” is a hybrid's on the slab, corrected to the named method on a cluster that is cut from it, and so isn't independent of that hybrid's."], "members": [{"member": "F", "r²SCAN+rVV10": 1.45, "HSE06-D3(BJ)": 1.53, "rev-vdW-DF2": 1.36, "RPBE": 1.37, "ωB97M-V on a cluster": 1.59}, {"member": "Cl", "r²SCAN+rVV10": 1.58, "HSE06-D3(BJ)": 1.77, "rev-vdW-DF2": 1.5, "RPBE": 2.16, "ωB97M-V on a cluster": 1.93}], "agreement": {"margin": 0.03, "all methods but RPBE and ωB97M-V on a cluster": {"on_each_member's_sign": {"agree": 2, "disagree": 0}, "on_each_pair's_order": {"agree": 1, "disagree": 0}}, "all methods": {"on_each_member's_sign": {"agree": 2, "disagree": 0}, "on_each_pair's_order": {"agree": 1, "disagree": 0}}, "HSE06-D3(BJ) against r²SCAN+rVV10": {"on_each_member's_sign": {"agree": 2, "disagree": 0}, "on_each_pair's_order": {"agree": 1, "disagree": 0}, "mean_difference": 0.135, "mean_absolute_difference_as_percent_of_the_mean_size": 8.9, "mean_absolute_difference_in_changes_between_members_as_percent_of_their_mean_size": 84.6}, "rev-vdW-DF2 against r²SCAN+rVV10": {"on_each_member's_sign": {"agree": 2, "disagree": 0}, "on_each_pair's_order": {"agree": 1, "disagree": 0}, "mean_difference": -0.085, "mean_absolute_difference_as_percent_of_the_mean_size": 5.6, "mean_absolute_difference_in_changes_between_members_as_percent_of_their_mean_size": 7.7}, "RPBE against r²SCAN+rVV10": {"on_each_member's_sign": {"agree": 2, "disagree": 0}, "on_each_pair's_order": {"agree": 1, "disagree": 0}, "mean_difference": 0.25, "mean_absolute_difference_as_percent_of_the_mean_size": 21.8, "mean_absolute_difference_in_changes_between_members_as_percent_of_their_mean_size": 507.7}, "ωB97M-V on a cluster against r²SCAN+rVV10": {"on_each_member's_sign": {"agree": 2, "disagree": 0}, "on_each_pair's_order": {"agree": 1, "disagree": 0}, "mean_difference": 0.245, "mean_absolute_difference_as_percent_of_the_mean_size": 16.2, "mean_absolute_difference_in_changes_between_members_as_percent_of_their_mean_size": 161.5}}}, {"quantity": "the saddle's energy from the gas, in eV", "methods_and_checks": ["Plane-wave PAW DFT on slabs in VASP 6.6.1, with no zero-point terms. A learned potential proposed the structures, r²SCAN+rVV10 converged them, and any other method is a single point on those. Where 17 saddles from the same search were set against experiments, mostly for small molecules on silicon and metals, r²SCAN+rVV10's energy from the gas was off by 0.38 eV on average (70% of their mean size), and too low in 16. Against seven measured activation energies of eliminations from silanes, halodisilanes and germanes in the gas, r²SCAN+rVV10 with zero-point terms was off by 0.18 eV on average (8%), and missed our mark on the changes between like reactions (0.28 eV off, or about 100% of their mean size). On those molecules ωB97M-V (7%) and CCSD(T) (5%) met our marks. The highest step of one atom's removal didn't predict the measured activation energies of eight whole etches of Si and SiO₂, and missed our mark. Three of those, all by halogens or their atoms, had a stage for which no path to a stable product was found, and the other five were off by 0.8 eV on average (about 80%). These checks, and any counts of repeated searches, are from calculations in our DFT code, another code. The quickest 26 of 28 steps that were searched afresh in both codes had the same sort of outcome, though in one a search found only a part of the path. Their r²SCAN+rVV10 barriers and other energies differed by a mean 0.018 eV (under 2%), and by at most 0.05 eV but for two reaction energies (0.13 and 0.28 eV), whose searches probably found different products. The other 2 weren't compared. RPBE has no dispersion term, so can put a state that dispersion binds, as it does a large adsorbed molecule, far too high. The methods' agreement is therefore also counted without it. A value “on a cluster” is a hybrid's on the slab, corrected to the named method on a cluster that is cut from it, and so isn't independent of that hybrid's."], "members": [{"member": "F", "r²SCAN+rVV10": 0.77, "HSE06-D3(BJ)": 0.98, "rev-vdW-DF2": 0.76, "RPBE": 1.18, "ωB97M-V on a cluster": 1.02}, {"member": "Cl", "r²SCAN+rVV10": 1.38, "HSE06-D3(BJ)": 1.56, "rev-vdW-DF2": 1.3, "RPBE": 2.18, "ωB97M-V on a cluster": 1.75}], "agreement": {"margin": 0.03, "all methods but RPBE and ωB97M-V on a cluster": {"on_each_member's_sign": {"agree": 2, "disagree": 0}, "on_each_pair's_order": {"agree": 1, "disagree": 0}}, "all methods": {"on_each_member's_sign": {"agree": 2, "disagree": 0}, "on_each_pair's_order": {"agree": 1, "disagree": 0}}, "HSE06-D3(BJ) against r²SCAN+rVV10": {"on_each_member's_sign": {"agree": 2, "disagree": 0}, "on_each_pair's_order": {"agree": 1, "disagree": 0}, "mean_difference": 0.195, "mean_absolute_difference_as_percent_of_the_mean_size": 18.1, "mean_absolute_difference_in_changes_between_members_as_percent_of_their_mean_size": 4.9}, "rev-vdW-DF2 against r²SCAN+rVV10": {"on_each_member's_sign": {"agree": 2, "disagree": 0}, "on_each_pair's_order": {"agree": 1, "disagree": 0}, "mean_difference": -0.045, "mean_absolute_difference_as_percent_of_the_mean_size": 4.2, "mean_absolute_difference_in_changes_between_members_as_percent_of_their_mean_size": 11.5}, "RPBE against r²SCAN+rVV10": {"on_each_member's_sign": {"agree": 2, "disagree": 0}, "on_each_pair's_order": {"agree": 1, "disagree": 0}, "mean_difference": 0.605, "mean_absolute_difference_as_percent_of_the_mean_size": 56.3, "mean_absolute_difference_in_changes_between_members_as_percent_of_their_mean_size": 63.9}, "ωB97M-V on a cluster against r²SCAN+rVV10": {"on_each_member's_sign": {"agree": 2, "disagree": 0}, "on_each_pair's_order": {"agree": 1, "disagree": 0}, "mean_difference": 0.31, "mean_absolute_difference_as_percent_of_the_mean_size": 28.8, "mean_absolute_difference_in_changes_between_members_as_percent_of_their_mean_size": 19.7}}}, {"quantity": "the adsorption energy, in eV", "methods_and_checks": ["Plane-wave PAW DFT on slabs in VASP 6.6.1, with no zero-point terms. A learned potential proposed the structures, r²SCAN+rVV10 converged them, and any other method is a single point on those. Where 17 saddles from the same search were set against experiments, mostly for small molecules on silicon and metals, r²SCAN+rVV10's energy from the gas was off by 0.38 eV on average (70% of their mean size), and too low in 16. Against seven measured activation energies of eliminations from silanes, halodisilanes and germanes in the gas, r²SCAN+rVV10 with zero-point terms was off by 0.18 eV on average (8%), and missed our mark on the changes between like reactions (0.28 eV off, or about 100% of their mean size). On those molecules ωB97M-V (7%) and CCSD(T) (5%) met our marks. The highest step of one atom's removal didn't predict the measured activation energies of eight whole etches of Si and SiO₂, and missed our mark. Three of those, all by halogens or their atoms, had a stage for which no path to a stable product was found, and the other five were off by 0.8 eV on average (about 80%). These checks, and any counts of repeated searches, are from calculations in our DFT code, another code. The quickest 26 of 28 steps that were searched afresh in both codes had the same sort of outcome, though in one a search found only a part of the path. Their r²SCAN+rVV10 barriers and other energies differed by a mean 0.018 eV (under 2%), and by at most 0.05 eV but for two reaction energies (0.13 and 0.28 eV), whose searches probably found different products. The other 2 weren't compared. RPBE has no dispersion term, so can put a state that dispersion binds, as it does a large adsorbed molecule, far too high. The methods' agreement is therefore also counted without it. A value “on a cluster” is a hybrid's on the slab, corrected to the named method on a cluster that is cut from it, and so isn't independent of that hybrid's."], "members": [{"member": "F", "r²SCAN+rVV10": -0.67, "HSE06-D3(BJ)": -0.55, "rev-vdW-DF2": -0.6, "RPBE": -0.19, "ωB97M-V on a cluster": -0.57}, {"member": "Cl", "r²SCAN+rVV10": -0.2, "HSE06-D3(BJ)": -0.21, "rev-vdW-DF2": -0.19, "RPBE": 0.02, "ωB97M-V on a cluster": -0.18}], "agreement": {"margin": 0.03, "all methods but RPBE and ωB97M-V on a cluster": {"on_each_member's_sign": {"agree": 2, "disagree": 0}, "on_each_pair's_order": {"agree": 1, "disagree": 0}}, "all methods": {"on_each_member's_sign": {"agree": 1, "disagree": 0, "too_close_to_tell": 1}, "on_each_pair's_order": {"agree": 1, "disagree": 0}}, "HSE06-D3(BJ) against r²SCAN+rVV10": {"on_each_member's_sign": {"agree": 2, "disagree": 0}, "on_each_pair's_order": {"agree": 1, "disagree": 0}, "mean_difference": 0.055, "mean_absolute_difference_as_percent_of_the_mean_size": 14.9, "mean_absolute_difference_in_changes_between_members_as_percent_of_their_mean_size": 27.7}, "rev-vdW-DF2 against r²SCAN+rVV10": {"on_each_member's_sign": {"agree": 2, "disagree": 0}, "on_each_pair's_order": {"agree": 1, "disagree": 0}, "mean_difference": 0.04, "mean_absolute_difference_as_percent_of_the_mean_size": 9.2, "mean_absolute_difference_in_changes_between_members_as_percent_of_their_mean_size": 12.8}, "RPBE against r²SCAN+rVV10": {"on_each_member's_sign": {"agree": 1, "disagree": 0, "too_close_to_tell": 1}, "on_each_pair's_order": {"agree": 1, "disagree": 0}, "mean_difference": 0.35, "mean_absolute_difference_as_percent_of_the_mean_size": 80.5, "mean_absolute_difference_in_changes_between_members_as_percent_of_their_mean_size": 55.3}, "ωB97M-V on a cluster against r²SCAN+rVV10": {"on_each_member's_sign": {"agree": 2, "disagree": 0}, "on_each_pair's_order": {"agree": 1, "disagree": 0}, "mean_difference": 0.06, "mean_absolute_difference_as_percent_of_the_mean_size": 13.8, "mean_absolute_difference_in_changes_between_members_as_percent_of_their_mean_size": 17.0}}}, {"quantity": "the reaction energy, in eV", "methods_and_checks": ["Plane-wave PAW DFT on slabs in VASP 6.6.1, with no zero-point terms. A learned potential proposed the structures, r²SCAN+rVV10 converged them, and any other method is a single point on those. Where 17 saddles from the same search were set against experiments, mostly for small molecules on silicon and metals, r²SCAN+rVV10's energy from the gas was off by 0.38 eV on average (70% of their mean size), and too low in 16. Against seven measured activation energies of eliminations from silanes, halodisilanes and germanes in the gas, r²SCAN+rVV10 with zero-point terms was off by 0.18 eV on average (8%), and missed our mark on the changes between like reactions (0.28 eV off, or about 100% of their mean size). On those molecules ωB97M-V (7%) and CCSD(T) (5%) met our marks. The highest step of one atom's removal didn't predict the measured activation energies of eight whole etches of Si and SiO₂, and missed our mark. Three of those, all by halogens or their atoms, had a stage for which no path to a stable product was found, and the other five were off by 0.8 eV on average (about 80%). These checks, and any counts of repeated searches, are from calculations in our DFT code, another code. The quickest 26 of 28 steps that were searched afresh in both codes had the same sort of outcome, though in one a search found only a part of the path. Their r²SCAN+rVV10 barriers and other energies differed by a mean 0.018 eV (under 2%), and by at most 0.05 eV but for two reaction energies (0.13 and 0.28 eV), whose searches probably found different products. The other 2 weren't compared. RPBE has no dispersion term, so can put a state that dispersion binds, as it does a large adsorbed molecule, far too high. The methods' agreement is therefore also counted without it. A value “on a cluster” is a hybrid's on the slab, corrected to the named method on a cluster that is cut from it, and so isn't independent of that hybrid's."], "members": [{"member": "F", "note": "It's to the lowest product found. The path's own is -0.68 eV in r²SCAN+rVV10. ", "r²SCAN+rVV10": -0.75, "HSE06-D3(BJ)": -0.45, "rev-vdW-DF2": -0.6, "RPBE": -0.03}, {"member": "Cl", "r²SCAN+rVV10": 0.1, "HSE06-D3(BJ)": 0.2, "rev-vdW-DF2": 0.13, "RPBE": 1.02, "ωB97M-V on a cluster": 0.15}], "agreement": {"margin": 0.03, "all methods but RPBE and ωB97M-V on a cluster": {"on_each_member's_sign": {"agree": 2, "disagree": 0}, "on_each_pair's_order": {"agree": 1, "disagree": 0}}, "all methods": {"on_each_member's_sign": {"agree": 1, "disagree": 0, "too_close_to_tell": 1}, "on_each_pair's_order": {"agree": 1, "disagree": 0}}, "HSE06-D3(BJ) against r²SCAN+rVV10": {"on_each_member's_sign": {"agree": 2, "disagree": 0}, "on_each_pair's_order": {"agree": 1, "disagree": 0}, "mean_difference": 0.2, "mean_absolute_difference_as_percent_of_the_mean_size": 47.1, "mean_absolute_difference_in_changes_between_members_as_percent_of_their_mean_size": 23.5}, "rev-vdW-DF2 against r²SCAN+rVV10": {"on_each_member's_sign": {"agree": 2, "disagree": 0}, "on_each_pair's_order": {"agree": 1, "disagree": 0}, "mean_difference": 0.09, "mean_absolute_difference_as_percent_of_the_mean_size": 21.2, "mean_absolute_difference_in_changes_between_members_as_percent_of_their_mean_size": 14.1}, "RPBE against r²SCAN+rVV10": {"on_each_member's_sign": {"agree": 1, "disagree": 0, "too_close_to_tell": 1}, "on_each_pair's_order": {"agree": 1, "disagree": 0}, "mean_difference": 0.82, "mean_absolute_difference_as_percent_of_the_mean_size": 192.9, "mean_absolute_difference_in_changes_between_members_as_percent_of_their_mean_size": 23.5}}}]}